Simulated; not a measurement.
{"material": "amorphous SiO₂/largely crystalline HfO₂ with an oxide layer of 75% Be and 25% Ti", "family": "dipole layers between amorphous silica and largely crystalline hafnia", "design": {"dopant": "Ti", "codopant": "Be", "share": 75}, "added_cations_1e14_per_cm2": {"Be": 5.44, "Ti": 1.81}, "method": "Learned potentials made this structure. NEP89 quenched the two films, and PET-MAD relaxed them, and then, with every mass set to 25 u, melted the middle of the stack at 5000 K, held it at 3200 K for 4.5 ps, cooled it to 1400 K in 9 ps and then to 100 K, and relaxed it. r²SCAN at 500 eV (PAW, Γ point, dipole correction) then relaxed it for up to 12 steps, towards 0.12 eV/Å. Atoms tagged 0 stayed where the potentials put them, and those tagged 2 moved as one body. The undoped stacks' and crystalline oxides' values were calculated beforehand in the DFT code, with the same PAW files. A threshold shift is the vacuum step of a blank, which is the same stack with a layer of HfO₂, less this stack's.", "check_against_measurements": "This method missed its check: for six elements, differences between mean shifts were 0.32 V off, where 0.25 was allowed and predicting no change gives 0.44. That supports a large change's direction, and not its size. The other quantities are unchecked. No measured shift was compared for Be. Measured with Ti alone, in other stacks: about +0.25 V for 1 nm of its oxide (Maeng et al., Applied Physics Letters 96, 082905, 2010).", "limits": "There is no silicon channel, gate metal or fixed charge, and the layer was put at the interface by hand. The potentials have no explicit long-range electrostatics. PET-MAD's energies favour large dipoles more than r²SCAN's do, so it probably exaggerates differences between layers. The slab's free faces can set its gap. The melt's height is fixed by an assumed volume for each oxide, which the added thickness mostly repeats.", "note": "This is one small glass. Its step scatters from glass to glass by 0.6 to 1.2 V, depending on the layer, so only the mean of many is a prediction. A state's shares are as the DFT code divides it among the atoms, and another division would give other shares.", "zero_of_the_shifts": "The blank only adds HfO₂ to HfO₂, which should shift nothing, yet its vacuum step lies 0.26 ± 0.05 V from that of the stack with no layer, for an unknown cause. So the zero of these shifts is unsure by about that much, and those from the blank were mostly more negative than the measured ones.", "threshold_shift_of_all_cells_V": {"mean": 0.125, "standard_error": 0.074, "cells": 128, "mean_from_the_stack_with_no_layer": 0.389}, "r2SCAN": {"vacuum_step_hafnia_less_silica_eV": -1.786, "slab_gap_eV": 2.77, "highest_filled_state_shares": {"O": 0.95, "Si": 0.02, "Hf": 0.03, "Ti": 0.0, "Be": 0.0}, "lowest_empty_state_shares": {"O": 0.2, "Si": 0.01, "Hf": 0.02, "Ti": 0.76, "Be": 0.01}, "threshold_shift_V": 0.169, "largest_force_left_eV_per_angstrom": 0.118, "dopants": {"Be": {"effective_coordination_number": 3.34, "oxygen_bond_angstrom": 1.604, "share_of_its_oxygens_on_Si": 0.36, "share_of_its_oxygens_on_Hf": 0.71}, "Ti": {"effective_coordination_number": 4.09, "oxygen_bond_angstrom": 1.861, "share_of_its_oxygens_on_Si": 0.11, "share_of_its_oxygens_on_Hf": 0.78}}, "Si_O_Si_bridges": 42, "oxygens_on_one_Si": 12, "O_O_bonds": 0}, "structure_from_the_learned_potentials": {"cell_angstrom": [10.5, 10.5, 28.0], "elements": "O O O O Si O Si O O O O O Si O O Si Si Si O Si Si O O O Si O Si O O Si O O O Si O O O O O Si Si O O Si O O O O O Si Si O O O O O O Si Si O Si O O O Si Si O O Si O O Si O O Hf Hf O O O O O O O O O Hf Hf O Hf O Hf Hf Hf Hf O O Hf O Hf O O O O O O O O Hf Hf O Hf Hf Hf O O O Hf O O O O O O Hf O Hf O O O O O O Hf Hf O O O Hf O O O O Hf Hf Ti O Ti O Be Be Be O O O Be O Be O O Be O O", "tags": "101100001101111010111001000011101101111100010001011101000000111001010010112112121122211212111222212212111212222211222221211211111212212111122212111111111111111111", "positions_angstrom": [[2.461, 10.049, 18.336], [8.443, 6.073, 7.836], [1.652, 1.28, 13.193], [3.937, 2.089, 12.385], [9.724, 2.888, 8.318], [2.887, 0.908, 8.022], [4.263, 3.494, 6.99], [10.034, 6.24, 5.826], [0.895, 9.46, 9.958], [2.951, 10.145, 11.652], [4.219, 4.968, 6.323], [10.063, 6.131, 10.413], [3.46, 1.792, 9.253], [4.792, 6.474, 10.869], [1.124, 5.511, 12.433], [7.697, 0.242, 5.847], [2.683, 1.246, 11.948], [8.454, 5.959, 6.203], [6.827, 2.367, 10.039], [0.825, 5.085, 10.876], [5.574, 6.92, 12.307], [3.634, 6.554, 8.185], [2.22, 6.694, 6.02], [0.482, 3.487, 11.126], [1.938, 1.7, 6.936], [7.77, 4.581, 5.613], [6.352, 8.117, 6.107], [4.83, 7.526, 5.963], [7.682, 4.865, 10.096], [6.19, 0.91, 10.39], [8.615, 3.024, 11.844], [3.028, 2.708, 6.234], [8.911, 8.744, 9.001], [8.958, 5.518, 9.315], [8.655, 2.882, 7.13], [9.434, 1.931, 9.579], [2.702, 7.816, 10.54], [7.192, 6.562, 12.557], [2.349, 1.84, 10.444], [9.863, 2.287, 11.108], [7.491, 9.409, 8.49], [9.236, 10.458, 5.404], [0.541, 7.594, 7.921], [9.96, 9.882, 12.533], [6.641, 9.567, 5.375], [3.904, 3.24, 8.582], [10.012, 4.357, 8.952], [6.825, 10.053, 9.793], [6.643, 8.289, 7.69], [3.413, 6.514, 9.881], [7.293, 3.574, 11.043], [5.889, 8.549, 12.513], [7.672, 0.173, 7.481], [8.22, 7.849, 14.435], [0.144, 10.117, 7.689], [0.609, 8.67, 5.52], [5.844, 3.1, 6.819], [0.024, 8.908, 8.769], [0.727, 7.261, 6.321], [7.322, 1.73, 5.295], [0.485, 5.005, 13.796], [1.75, 2.187, 18.385], [2.252, 5.35, 10.106], [1.306, 0.767, 5.764], [0.179, 10.134, 6.058], [1.881, 9.036, 11.164], [0.671, 2.4, 7.736], [6.233, 3.771, 12.221], [3.73, 6.478, 6.587], [7.495, 7.1, 5.561], [4.713, 0.952, 9.776], [7.357, 3.101, 6.202], [7.503, 8.056, 17.878], [4.524, 2.059, 18.83], [7.338, 7.209, 22.277], [0.304, 3.659, 18.506], [4.908, 6.905, 16.631], [8.485, 1.96, 22.705], [9.417, 5.406, 13.986], [8.812, 3.711, 20.892], [10.077, 7.297, 16.768], [5.62, 0.666, 16.724], [3.235, 5.456, 22.702], [0.838, 3.707, 20.699], [0.798, 8.959, 22.657], [4.398, 0.072, 18.265], [5.527, 2.33, 13.446], [8.487, 8.958, 22.705], [8.894, 3.788, 15.282], [6.086, 3.712, 20.692], [9.348, 8.95, 15.615], [0.816, 1.418, 14.956], [9.096, 7.217, 18.562], [7.338, 3.709, 22.278], [3.241, 8.963, 22.701], [6.045, 8.961, 22.646], [4.677, 8.962, 21.171], [10.134, 5.507, 19.1], [9.929, 8.96, 21.183], [3.24, 1.96, 22.701], [0.281, 3.424, 14.24], [3.557, 3.709, 20.884], [9.894, 1.908, 19.043], [9.558, 1.944, 15.925], [5.054, 4.068, 17.022], [3.561, 7.21, 20.892], [4.789, 6.37, 13.621], [4.677, 1.961, 21.171], [7.34, 0.208, 22.278], [0.796, 1.961, 22.659], [9.928, 1.96, 21.184], [2.09, 3.708, 22.282], [0.591, 0.294, 18.566], [8.594, 9.168, 12.212], [8.81, 7.213, 20.886], [6.04, 5.46, 22.649], [2.09, 7.209, 22.282], [6.087, 7.208, 20.69], [0.839, 7.212, 20.698], [4.877, 5.435, 19.131], [3.56, 0.212, 20.885], [8.196, 10.211, 16.454], [10.084, 0.838, 11.785], [2.095, 0.209, 22.283], [2.237, 7.637, 16.804], [5.872, 7.096, 18.482], [2.511, 1.967, 15.889], [7.421, 5.611, 18.546], [10.084, 10.21, 14.176], [0.793, 5.464, 22.65], [3.813, 9.471, 16.323], [8.483, 5.462, 22.701], [4.674, 5.459, 21.173], [3.262, 3.066, 17.311], [6.044, 1.962, 22.645], [4.931, 8.853, 19.017], [10.015, 9.031, 19.012], [5.316, 5.304, 15.225], [1.384, 5.744, 14.961], [8.813, 0.209, 20.892], [0.839, 0.208, 20.702], [6.088, 0.209, 20.692], [6.296, 3.967, 18.603], [9.924, 5.463, 21.177], [7.462, 1.378, 16.364], [7.267, 2.377, 14.839], [1.121, 6.123, 16.658], [0.776, 8.893, 12.353], [8.014, 6.27, 13.989], [7.61, 8.18, 12.838], [2.154, 9.331, 16.894], [2.019, 4.684, 17.575], [5.232, 0.237, 14.161], [7.278, 5.219, 15.108], [5.665, 10.038, 12.849], [0.759, 10.133, 16.507], [4.872, 10.392, 15.558], [6.222, 0.734, 11.999], [10.043, 4.493, 16.768], [3.754, 7.886, 16.478], [7.522, 2.697, 17.601], [4.583, 3.626, 14.594]]}, "structure_after_r2SCAN": {"cell_angstrom": [10.5, 10.5, 28.0], "elements": "O O O O Si O Si O O O O O Si O O Si Si Si O Si Si O O O Si O Si O O Si O O O Si O O O O O Si Si O O Si O O O O O Si Si O O O O O O Si Si O Si O O O Si Si O O Si O O Si O O Hf Hf O O O O O O O O O Hf Hf O Hf O Hf Hf Hf Hf O O Hf O Hf O O O O O O O O Hf Hf O Hf Hf Hf O O O Hf O O O O O O Hf O Hf O O O O O O Hf Hf O O O Hf O O O O Hf Hf Ti O Ti O Be Be Be O O O Be O Be O O Be O O", "tags": "101100001101111010111001000011101101111100010001011101000000111001010010112112121122211212111222212212111212222211222221211211111212212111122212111111111111111111", "positions_angstrom": [[1.941, 10.37, 18.217], [8.443, 6.073, 7.836], [1.566, 1.435, 13.221], [3.839, 2.147, 12.311], [9.724, 2.888, 8.318], [2.887, 0.908, 8.022], [4.263, 3.494, 6.99], [10.034, 6.24, 5.826], [0.846, 9.465, 9.986], [2.832, 10.198, 11.708], [4.219, 4.968, 6.323], [10.036, 6.179, 10.37], [3.427, 1.804, 9.259], [4.76, 6.565, 10.759], [1.043, 5.628, 12.401], [7.697, 0.242, 5.847], [2.558, 1.309, 11.941], [8.454, 5.959, 6.203], [6.808, 2.377, 9.971], [0.788, 5.143, 10.852], [5.46, 7.087, 12.188], [3.634, 6.554, 8.185], [2.22, 6.694, 6.02], [0.449, 3.551, 11.142], [1.938, 1.7, 6.936], [7.77, 4.581, 5.613], [6.352, 8.117, 6.107], [4.83, 7.526, 5.963], [7.679, 4.873, 10.062], [6.167, 0.932, 10.365], [8.567, 3.026, 11.826], [3.028, 2.708, 6.234], [8.906, 8.745, 8.993], [8.954, 5.525, 9.291], [8.655, 2.882, 7.13], [9.404, 1.955, 9.573], [2.63, 7.832, 10.596], [7.061, 6.726, 12.433], [2.265, 1.851, 10.405], [9.846, 2.345, 11.083], [7.491, 9.409, 8.49], [9.236, 10.458, 5.404], [0.541, 7.594, 7.921], [9.864, 9.973, 12.458], [6.641, 9.567, 5.375], [3.904, 3.24, 8.582], [10.012, 4.357, 8.952], [6.792, 10.066, 9.775], [6.643, 8.289, 7.69], [3.356, 6.565, 9.851], [7.267, 3.581, 10.977], [5.767, 8.715, 12.378], [7.672, 0.173, 7.481], [7.988, 8.074, 14.311], [0.144, 10.117, 7.689], [0.609, 8.67, 5.52], [5.844, 3.1, 6.819], [0.024, 8.908, 8.769], [0.727, 7.261, 6.321], [7.322, 1.73, 5.295], [0.269, 5.208, 13.721], [1.134, 2.475, 18.297], [2.216, 5.386, 10.087], [1.306, 0.767, 5.764], [0.179, 10.134, 6.058], [1.8, 9.055, 11.217], [0.671, 2.4, 7.736], [6.184, 3.833, 12.116], [3.73, 6.478, 6.587], [7.495, 7.1, 5.561], [4.665, 0.965, 9.816], [7.357, 3.101, 6.202], [6.906, 8.337, 17.79], [3.952, 2.34, 18.733], [6.665, 7.48, 22.126], [-0.352, 3.907, 18.329], [4.432, 7.156, 16.446], [7.813, 2.23, 22.554], [9.189, 5.596, 13.804], [8.139, 3.981, 20.741], [9.629, 7.606, 16.688], [5.261, 0.874, 16.683], [2.563, 5.726, 22.552], [0.165, 3.977, 20.548], [0.126, 9.229, 22.507], [3.886, 0.337, 18.133], [5.408, 2.46, 13.355], [7.814, 9.228, 22.554], [8.617, 3.992, 15.103], [5.414, 3.982, 20.542], [9.038, 9.249, 15.507], [0.572, 1.657, 14.905], [8.521, 7.504, 18.411], [6.666, 3.98, 22.128], [2.569, 9.234, 22.55], [5.373, 9.231, 22.495], [4.005, 9.232, 21.021], [9.432, 5.734, 18.963], [9.257, 9.23, 21.032], [2.568, 2.23, 22.55], [0.061, 3.626, 14.165], [2.884, 3.98, 20.733], [9.278, 2.151, 18.918], [9.388, 2.284, 15.995], [4.519, 4.314, 16.864], [2.889, 7.481, 20.741], [4.611, 6.58, 13.473], [4.004, 2.232, 21.021], [6.668, 0.479, 22.127], [0.124, 2.232, 22.509], [9.256, 2.231, 21.033], [1.418, 3.979, 22.131], [0.025, 0.584, 18.42], [8.526, 9.259, 12.043], [8.137, 7.483, 20.736], [5.368, 5.731, 22.498], [1.418, 7.48, 22.132], [5.415, 7.479, 20.54], [0.167, 7.483, 20.547], [4.239, 5.681, 18.971], [2.888, 0.483, 20.734], [7.931, 10.512, 16.427], [10.139, 0.893, 11.704], [1.423, 0.48, 22.133], [1.791, 7.944, 16.697], [5.266, 7.354, 18.341], [2.204, 2.246, 15.92], [6.793, 5.874, 18.379], [9.813, 10.45, 14.06], [0.121, 5.734, 22.499], [3.396, 9.757, 16.211], [7.811, 5.733, 22.551], [4.002, 5.73, 21.023], [2.72, 3.41, 17.376], [5.372, 2.233, 22.494], [4.296, 9.094, 18.878], [9.417, 9.32, 18.873], [5.036, 5.518, 15.09], [1.078, 5.976, 14.931], [8.141, 0.48, 20.742], [0.167, 0.479, 20.552], [5.416, 0.479, 20.541], [5.723, 4.231, 18.48], [9.252, 5.733, 21.027], [7.04, 1.604, 16.396], [7.05, 2.529, 14.82], [0.659, 6.416, 16.596], [0.679, 8.961, 12.408], [7.798, 6.476, 13.878], [7.484, 8.346, 12.691], [1.7, 9.594, 16.82], [1.433, 5.01, 17.595], [5.085, 0.352, 14.122], [7.01, 5.432, 14.967], [5.544, 10.174, 12.811], [0.352, 10.364, 16.367], [4.558, 10.596, 15.486], [6.199, 0.833, 11.984], [9.574, 4.883, 16.589], [3.294, 8.158, 16.298], [7.022, 2.942, 17.607], [4.476, 3.836, 14.375]]}, "run_times": ["melt and quench of 2 cells with the learned potential PET-MAD, 64 runs (162 atoms): 3,351 to 7,059 s each on 4 vCPUs (AMD EPYC).", "r²SCAN relaxation, 128 runs (162 atoms): 124 to 1,234 s each on 16 vCPUs (AMD EPYC, Intel Xeon).", "HSE06 single point, 4 runs (162 atoms): 381 to 1,154 s each on 16 vCPUs (AMD EPYC, Intel Xeon)."]}